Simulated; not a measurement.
{"formula": "BaZnF4", "space_group": "Cmc2_1", "property": "point defect", "of": {"defect": "Zn on Ba's site"}, "method": {"name": "DD-RSH-CAM supercell at one k-point, with the atoms held where r²SCAN left them after a search in PBEsol, and corrected for its size", "program": "VASP 6.6.1, with our DFT code for the band gap and the permittivities, and pydefect 0.10.1 for the correction"}, "notes": ["Charges from +2 to −2 were calculated, in a supercell of 48 atoms whose images lie 9.5 Å apart. There, at one mean-value k-point, away from Γ, VASP relaxed 16 defect structures with PBEsol, and then, with r²SCAN, the best at each charge that the defect held. A relaxation stops, often at its first step in the second functional, once it is predicted to gain under 4 meV more in the first or 8 meV in the second, and that gain is counted. One that runs out of steps may have up to 50 meV left. The size correction (after Kumagai and Oba) uses a static permittivity of 9.7 to 16.3 by axis.", "VASP then ran DD-RSH-CAM on four of the defect's structures and on the perfect cell, with the atoms held. Those are the states that were stable in r²SCAN or might become so, and the hybrid hasn't tested any other charge. The valence-band top is the perfect cell's highest level, moved by r²SCAN's step from its k-point to the true top, and the gap of 11.2 eV is DD-RSH-CAM's by our DFT code. DD-RSH-CAM's share of exact exchange falls from 100% at short range to 42% at long range, which is the inverse of the crystal's electronic permittivity, and is half way between at 0.3 Å.", "An electron that might trap itself beside it wasn't sought. Only the nearest neighbours are listed, so longer bonds may be left out.", "In our tests on seven alkali halides, DD-RSH-CAM's gap was within 0.45 eV of the measured one in five, and 0.8 and 1.3 eV too wide in the two fluorides. So this gap may be too wide, and levels may lie nearer one edge or both than is given.", "The remaining notes are on the crystal's structure and ground state.", "The gap of a halide in r²SCAN is typically 25 to 35% too narrow, by our tests."], "caution": "Some of these results are doubtful; see the notes after them.", "values": {"host_band_gap_eV": 11.19, "stable_charges": null, "transition_levels": [{"charges": "+1/0", "above_valence_band_eV": null, "below_conduction_band_eV": null}, {"charges": "0/-2", "above_valence_band_eV": 8.79, "below_conduction_band_eV": 2.39}]}, "structure": {"cell": {"a": 4.212, "b": 14.497, "c": 5.823}, "sites": [["Ba", "4a", 0, 0.1463, 0], ["Zn", "4a", 0, 0.4122, 0.0375], ["F", "4a", 0, 0.0777, 0.5483], ["F", "4a", 0, 0.3012, 0.2394], ["F", "4a", 0, 0.3312, 0.767], ["F", "4a", 0, 0.4718, 0.3615]], "relaxed_in": "r²SCAN", "starting_structure": "a measured one from the Crystallography Open Database"}, "ground_state": {"method": "r²SCAN", "program": "our DFT code", "energy_above_hull_meV_per_atom": 2, "magnetic_order": "none"}, "notes_on_the_results": {"notes": ["The study in r²SCAN has these doubts. A hole traps itself beside it by 1.47 eV, and in the perfect crystal by 1.40 eV, so the defect hardly binds it, and the energy and levels at a charge of +1 aren't counted. The hybrid ran only on its structures, so a level beside a charge of +1 isn't settled here either.", "As the Fermi level rises through the gap, the defect's charge seems to go from +1 to 0, then −2. (+1/0) isn't settled, and came out 2.08 eV above the valence-band top and 9.11 eV below the conduction-band bottom. (0/−2) lies 8.79 eV above the valence-band top and 2.39 eV below the conduction-band bottom. It takes more than one electron at once (negative U), and there the charge −1 lies 0.14 eV higher.", "Counting from the valence-band top, the study from r²SCAN's energies, in HSE06's gap of 7.1 eV, has (+1/0) at 1.47 eV; (0/−2) at 5.81 eV. That puts (+1/0) 5.67 eV and (0/−2) 1.32 eV below HSE06's conduction-band bottom. That study's energy at a charge of +1 isn't plain r²SCAN's, whose self-interaction tends to spread a carrier. The trapped hole's energy is taken from its orbital, as calculated in the same structure without that carrier. Not all of that study's levels are settled.", "At a charge of 0, it has 6 F at 1.99 to 2.61 Å, where Ba had 9 F at 2.64 to 3.00 Å (of which 3 F are now 3.58 to 3.73 Å away), and lies 0.8 Å off the site. At a charge of +1, with one unpaired electron and 80% of the atoms' spin on two F and one Zn, it has 5 F at 1.98 to 2.17 Å, where Ba had 9 F at 2.64 to 3.00 Å (of which 4 F are now 2.94 to 4.04 Å away), and lies 1.0 Å off the site, and 2 F atoms have moved 0.7 Å towards the defect's site. At a charge of −2, it has 7 F at 2.73 to 3.12 Å, where Ba had 9 F at 2.64 to 3.00 Å (of which 2 F are now 3.36 to 3.47 Å away), and lies 0.3 Å off the site.", "With self-interaction taken out, the study in r²SCAN traps a hole 1.47 eV from the valence-band top, at a charge of +1. Methods can differ by half an eV or more on such a carrier, even on one structure."], "on_the_method": {"known_error": "This sort of defect wasn't checked systematically, but donors' levels deeper than 0.1 eV were 0.4 eV from measured ones on average, and anion vacancies' 0.2 eV."}}, "run_times": {"this_property": ["Our DFT code, r²SCAN DFPT permittivity and Born charges with their ground state (12 atoms, 48 k-points, further k-points of its own for the field's response): 9 s on 16 vCPUs (AMD EPYC).", "Our DFT code, RPA@r²SCAN dielectric matrix at one q-point with its ground state (12 atoms, 6 k-points, 742 empty bands, 150 eV screening cutoff): 25 s on 16 vCPUs (AMD EPYC).", "Our DFT code, DD-RSH-CAM single point (12 atoms, 36 k-points): 34 s on 16 vCPUs (AMD EPYC).", "Our DFT code, DD-RSH-CAM's screened stand-in single point with band energies (12 atoms, 36 k-points, bands at 3 k-points): 61 s on 16 vCPUs (AMD EPYC).", "Our DFT code, r²SCAN single point (12 atoms, 48 k-points): 11 s on 4 vCPUs (AMD EPYC).", "Our DFT code, HSE06 single point with band energies (12 atoms, 36 k-points, bands at 3 k-points): 51 s on 16 vCPUs (AMD EPYC).", "Our DFT code, r²SCAN single point with band energies (12 atoms, 135 k-points, bands at 4 k-points): 13 s on 4 vCPUs (AMD EPYC).", "Our DFT code, r²SCAN DFPT Γ-point phonons, permittivity and Born charges with their ground state (12 atoms, 48 k-points, further k-points of its own for the field's response): 24 s on 16 vCPUs (AMD EPYC).", "pydefect, finite-size charge corrections, 27 runs: 1 to 3 s each on 4 vCPUs (AMD EPYC), summing to 60 s.", "Its runs, timed or not, include those on the perfect crystal, and the semilocal search for the defect's structures."]}}